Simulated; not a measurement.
{"formula": "Sr4Al6O12(SO4)", "space_group": "I-43m", "property": "Pockels effect", "method": {"name": "r²SCAN perturbation theory for χ⁽²⁾, the Raman tensors, the Born charges and the vibrations at Γ, in a clamped cell at 0 K and at low optical frequency", "program": "The DFT code, with our own scripts for combining those by Veithen, Gonze and Ghosez's formula", "known_error": "In our tests of χ⁽²⁾, from which the electrons' part follows, on 17 crystals with gaps over 1.5 eV in r²SCAN, a main entry was typically 15% from the one measured with infrared light and at worst 3 times it, in NaNO₂, and small entries were far rougher."}, "notes": ["The electrons' response keeps r²SCAN's own gap, which is about 5.1 eV on its k-mesh, though a mesh can miss the band edges. The electrons' part of r doesn't rest on the vibrations, and is given for its own best directions.", "The remaining notes are on the crystal's structure and ground state.", "A real form can lie above another if it is made at high pressure or temperature. DFT can also misrank two forms, as r²SCAN puts rutile above anatase, and hcp Co above bcc.", "The gap in r²SCAN is typically 20 to 30% too narrow, by our tests."], "caution": "Some of these results are doubtful; see the notes after them.", "values": {"largest_r_pm_per_V": null, "largest_n3r_pm_per_V": null, "largest_n3r_over_the_permittivity_along_the_field_pm_per_V": null, "largest_electrons_part_pm_per_V": 0.33, "refractive_index": 1.589}, "structure": {"cell": {"a": 9.331}, "sites": [["Sr", "8c", 0.1966, 0.1966, 0.1966], ["Al", "12d", 0.25, 0.5, 0], ["S", "2a", 0, 0, 0], ["O", "8c", 0.4081, 0.4081, 0.4081], ["O", "24g", 0.153, 0.153, 0.454]], "relaxed_in": "r²SCAN", "starting_structure": "a calculated one from the Open Quantum Materials Database"}, "ground_state": {"method": "r²SCAN", "program": "dft", "energy_above_hull_meV_per_atom": 23, "magnetic_order": "none"}, "notes_on_the_results": {"notes": ["No r is given. A vibration at Γ is imaginary, at 94i cm⁻¹, so in r²SCAN the crystal would distort, unless zero-point motion or heat holds it. The ions' response is given only at a minimum. That vibration's kinetic energy is 95% O. Moving the atoms along the vibration at 94i cm⁻¹ would lower the space group to I-4, R3 or Cm, or further, depending on how its components are combined.", "The remaining notes are on the crystal's structure and ground state.", "The crystal lies 23 meV per atom above another structure of this formula, in space group Aem2."]}, "run_times": {"this_property": ["r²SCAN DFPT Raman tensors and χ⁽²⁾ with their ground state (27 atoms, 2×2×2 k-mesh, 3×3×3 k-mesh for the density and further k-points of its own for the field's response): 70 s on 16 vCPUs (Intel Xeon).", "r²SCAN DFPT Γ-point phonons, permittivity and Born charges with their ground state (27 atoms, 3×3×3 k-mesh, further k-points of its own for the field's response): 80 s on 16 vCPUs (Intel Xeon).", "Together these used 40 vCPU-minutes."]}}